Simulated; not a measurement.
{"subject": "Diffusion of one Bi adatom at a B step (with a triangular microfacet) of Cu(111)", "series": ["Adatoms at a B step (with a triangular microfacet) of Cu(111), in which the adatom changes", "Bi adatoms at a B step (with a triangular microfacet) of metals' close-packed faces, in which the substrate's metal changes"], "substrate": "The cell has Cu₉₆ and one adatom, in 10.07 × 11.81 Å at 90°, and is 24.2 Å high. It was cut from the fcc crystal (a = 3.561 Å in r²SCAN+rVV10), with close-packed rows along x, and its lowest 48 atoms are held. The slab is the vicinal (3 3 2) face, whose straight steps have no kinks and lie only five or six rows apart. The clean slab was relaxed in each semilocal method, also from one random shake, which found nothing lower by over 0.02 eV. No other reconstruction was tried, whatever the real face does.", "method": {"r²SCAN+rVV10": "Plane-wave PAW in the DFT code, with a cutoff of 450 eV (the middle of a smooth one), 3 × 3 k-points centred on Γ, Gaussian smearing of 0.15 eV extrapolated to zero, and a dipole correction. Sites and saddles were run without spin, unless a test of each found a lower magnetic state. Each site and saddle is converged to 0.03 eV/Å on DFT's own forces, and each saddle's DFT curvature along its path is negative or nearly zero, unless a doubt says otherwise. Forces had an SCF tolerance of 1e-6 eV an atom, which is looser than the default. Each energy had the default, and the program's search for lower electronic states.", "PBEsol": "Converged in the same way at its own lattice constant (+0.1%), with a cutoff of 420 eV. Its points began at r²SCAN+rVV10's, and it had no search of its own for other sites or paths.", "RPBE": "Converged in the same way at its own lattice constant (+3.2%), with a cutoff of 420 eV. Its points began at r²SCAN+rVV10's, and it had no search of its own for other sites or paths.", "search": "The learned potential PET-MAD-S v1.6.0, corrected to this case's 27 r²SCAN+rVV10 points, proposed the structures. From 17 unlike places it found 6 sites and traced 4 paths between sites, and 4 exchanges with one surface atom, of which DFT followed the lowest if it came within about 0.6 eV of the hops. Every energy here is DFT's, but which sites a saddle joins, and the stability of each point in other directions, rest on that corrected potential.", "left_out": "The energies have no zero-point or thermal part, and no spin–orbit coupling. The cell is neutral, and the surface has no defects but those named."}, "known_errors": ["Against 5 measured barriers along steps, r²SCAN+rVV10's median error is 35% (0.27 eV), and against 10 measured Ehrlich–Schwoebel barriers it is 0.15 eV (120% of their mean size), with 0.68 eV the worst. PBEsol's are 39% and 136%, and RPBE's 30% and 98%. Always guessing the median measured value would err by 18% and 0.05 eV (44%), so both miss our marks. It was noticed afterwards that one measured descent probably counts from a trap at the step's brink. Counted so, r²SCAN+rVV10's median error falls to 0.10 eV (85%), which still misses. Real steps have kinks, at which descent can be easier. On flat faces, mostly of metals, r²SCAN+rVV10's barriers have a median error of 26% against 87 measurements, which misses our mark of 20%.", "Against 26 measured adsorption energies of metal atoms, nearly all on metals, r²SCAN+rVV10's median error is 26% (0.53 eV; always guessing the measured median gives 15%), and it binds too strongly in 21. That misses our mark of 10%.", "A harder search from other starts, begun on another potential, was made for 7 random cases of this sort (1 slower one had not ended, and may do worse). It changed none of 27 barriers by over 0.03 eV, and 1 more had a value in only one of the searches. Rearranged structures are only met by chance, and it met one over 0.1 eV below the usual search's lowest in none of those cases.", "In 4 random cases at steps, one more layer with a finer k-mesh and more vacuum changed barriers by a mean of 0.02 eV (4% of their mean size) and at most 0.05 eV, and adsorption energies by a mean of 0.01 eV (1% or less of their mean size) and at most 0.01 eV. It changed one case's Ehrlich–Schwoebel barriers by more, from +0.09 to -0.06 eV by a hop, and from -0.07 to -0.16 by exchange. Wider terraces weren't tried. "], "meanings": "An adsorption energy is from the clean slab and the free atom, and is negative where the atom binds. The terrace's hop runs along the step, between the first and second rows behind the edge's own. A barrier for descending counts from the lowest site at the brink, or from the terrace's if the brink has none. An Ehrlich–Schwoebel barrier is the descent's saddle less that of the terrace's hop. In an exchange the adatom takes the place of an atom of the edge, and pushes it out to the step's foot. Exchange on the terrace and along the foot isn't covered, though on some (100) faces it is the terrace's easier move.", "energies_eV": {"barrier for hopping on the terrace": {"r²SCAN+rVV10": 0.03, "PBEsol": 0.033, "RPBE": 0.027}, "barrier for hopping along the step's foot": {"r²SCAN+rVV10": 0.318, "PBEsol": 0.311, "RPBE": 0.285}, "barrier for descending by a hop": {"r²SCAN+rVV10": 0.638, "PBEsol": 0.646, "RPBE": 0.562}, "Ehrlich–Schwoebel barrier, by a hop": {"r²SCAN+rVV10": 0.591, "PBEsol": 0.591, "RPBE": 0.49}, "barrier for descending by exchange": {"r²SCAN+rVV10": 0.051, "PBEsol": 0.054, "RPBE": 0.047}, "Ehrlich–Schwoebel barrier, by exchange": {"r²SCAN+rVV10": 0.004, "PBEsol": 0.0, "RPBE": -0.024}, "energy at the step's foot, from the terrace": {"r²SCAN+rVV10": -0.689, "PBEsol": -0.687, "RPBE": -0.526}, "adsorption energy at the step's foot": {"r²SCAN+rVV10": -3.764, "PBEsol": -4.051, "RPBE": -2.966}}, "agreement_between_methods": ["The barrier for hopping along the step's foot spans 0.033 eV among these 3 methods, or 11% of their mean size.", "The adsorption energy at the step's foot spans 1.085 eV among these 3 methods, or 30% of their mean size.", "Of descent by a hop and descent by exchange, descent by exchange is lower in r²SCAN+rVV10, PBEsol and RPBE."], "rates_per_second": {"about": "At 25, 100, 250 and 400 °C, for crossing one copy of that saddle from the site that its barrier counts from, by transition-state theory with no tunnelling or recrossing. Every method takes r²SCAN+rVV10's prefactors, which treat the adatom alone, on a held slab, as a quantum harmonic oscillator. The prefactors haven't been checked against measurements, and an error of 0.1 eV in a barrier changes a rate 49-fold at 25 °C and 5.6-fold at 400 °C.", "hopping on the terrace": {"prefactor": "1.0e12, 1.0e12, 1.0e12, 1.0e12 (from vibrations of 1.3, 1.3 and 3.5 THz at the site, and 1.8 and 3.6 THz across the saddle)", "note": "The barrier is under 3 kT from 25 °C in r²SCAN+rVV10, PBEsol and RPBE. The motion is then no longer by separate hops, and the rate is only a scale.", "r²SCAN+rVV10": "3.1e11, 4.0e11, 5.2e11, 6.0e11", "PBEsol": "2.8e11, 3.6e11, 4.8e11, 5.7e11", "RPBE": "3.5e11, 4.4e11, 5.5e11, 6.3e11", "fastest_over_slowest": "1.3, 1.2, 1.1, 1.1"}, "hopping along the step's foot": {"prefactor": "1.2e12, 1.2e12, 1.2e12, 1.2e12 (from vibrations of 1.4, 2.2 and 2.9 THz at the site, and 2.6 and 2.9 THz across the saddle)", "r²SCAN+rVV10": "4.9e6, 5.9e7, 1.0e9, 4.8e9", "PBEsol": "6.4e6, 7.3e7, 1.2e9, 5.5e9", "RPBE": "1.8e7, 1.6e8, 2.1e9, 8.5e9", "fastest_over_slowest": "3.6, 2.8, 2.1, 1.8"}, "descending by a hop": {"prefactor": "6.5e11, 6.5e11, 6.5e11, 6.5e11 (from vibrations of 0.7, 1.9 and 3.5 THz at the site, and 1.9 and 3.5 THz across the saddle)", "r²SCAN+rVV10": "1.1e1, 1.6e3, 4.6e5, 1.1e7", "PBEsol": "7.8e0, 1.2e3, 3.9e5, 9.4e6", "RPBE": "2.1e2, 1.7e4, 2.5e6, 4.0e7", "fastest_over_slowest": "26, 14, 6.4, 4.3"}, "descending by exchange": {"prefactor": "1.0e12, 1.0e12, 1.0e12, 1.0e12 (assumed to be that for hopping on the terrace, so these rates may be tenfold off or more)", "note": "The barrier is under 3 kT from 25 °C in r²SCAN+rVV10, PBEsol and RPBE. The motion is then no longer by separate hops, and the rate is only a scale.", "r²SCAN+rVV10": "1.4e11, 2.1e11, 3.3e11, 4.2e11", "PBEsol": "1.2e11, 1.9e11, 3.0e11, 4.0e11", "RPBE": "1.6e11, 2.3e11, 3.6e11, 4.5e11", "fastest_over_slowest": "1.3, 1.2, 1.2, 1.1"}}, "sites_and_saddles_in_r²SCAN+rVV10": {"terrace site": {"nearest_neighbours_A": "3 Cu at 2.60", "distance_beyond_the_edge's_row_A": -2.84, "height_over_the_edge's_row_A": 2.17, "most_displaced_atom_of_the_slab": "Cu, by 0.08 Å", "adatom's_Bader_charge_e": 0.15, "adatom's_Hirshfeld_moment_muB": 0.0, "change_in_the_work_function_eV": -0.15, "atoms_around_the_adatom_A": "Bi 0.00 0.00 0.00; Cu 0.00 -1.13 -2.34; Cu 1.33 1.10 -1.94; Cu -1.33 1.11 -1.94; Cu 0.00 3.15 -1.62; Cu 2.50 -1.06 -2.27; Cu -2.51 -1.06 -2.27"}, "saddle on the terrace": {"energy_over_the_terrace_site_eV": 0.03, "nearest_neighbours_A": "2 Cu at 2.55, 1 Cu at 2.85, 1 Cu at 2.99", "distance_beyond_the_edge's_row_A": -3.26, "height_over_the_edge's_row_A": 2.17, "most_displaced_atom_of_the_slab": "Cu, by 0.14 Å", "adatom's_Bader_charge_e": 0.14, "adatom's_Hirshfeld_moment_muB": 0.0, "change_in_the_work_function_eV": -0.15, "adatom's_rough_share_of_the_motion_along_the_path": 0.91, "atoms_around_the_adatom_A": "Bi 0.00 0.00 0.00; Cu -0.79 -0.73 -2.31; Cu 0.60 1.59 -1.90; Cu 1.76 -0.65 -2.14; Cu -1.94 1.44 -1.77; Cu 0.52 -2.80 -2.58; Cu 3.07 1.49 -1.84; Cu -0.72 3.62 -1.55; Cu -3.26 -0.66 -2.22; Cu 0.52 0.44 -4.11"}, "site at the brink": {"energy_over_the_terrace_site_eV": -0.018, "nearest_neighbours_A": "2 Cu at 2.55, 1 Cu at 2.85, 1 Cu at 2.92", "distance_beyond_the_edge's_row_A": -0.99, "height_over_the_edge's_row_A": 2.1, "most_displaced_atom_of_the_slab": "Cu, by 0.23 Å", "adatom's_Bader_charge_e": 0.1, "adatom's_Hirshfeld_moment_muB": 0.0, "change_in_the_work_function_eV": -0.09, "atoms_around_the_adatom_A": "Bi 0.00 0.00 0.00; Cu -0.75 -0.87 -2.27; Cu 0.64 1.55 -1.92; Cu 1.78 -0.75 -2.10; Cu -1.88 1.30 -1.82; Cu 3.10 1.36 -1.88; Cu 0.55 -2.92 -2.56; Cu -3.23 -0.79 -2.19; Cu 0.55 0.36 -4.08"}, "saddle of the descent by a hop": {"energy_over_the_terrace_site_eV": 0.62, "nearest_neighbours_A": "2 Cu at 2.49", "distance_beyond_the_edge's_row_A": 0.96, "height_over_the_edge's_row_A": 1.86, "most_displaced_atom_of_the_slab": "Cu, by 0.10 Å", "adatom's_Bader_charge_e": 0.12, "adatom's_Hirshfeld_moment_muB": 0.0, "change_in_the_work_function_eV": -0.05, "adatom's_rough_share_of_the_motion_along_the_path": 0.96, "atoms_around_the_adatom_A": "Bi 0.00 0.00 0.00; Cu 1.35 -0.61 -2.01; Cu -1.35 -0.61 -2.01; Cu 0.00 -2.71 -2.26; Cu 0.00 0.56 -3.74; Cu 3.79 -0.62 -1.99; Cu -3.79 -0.62 -1.99"}, "saddle of the descent by exchange": {"energy_over_the_terrace_site_eV": 0.034, "nearest_neighbours_A": "1 Cu at 2.53, 1 Cu at 2.60, 1 Cu at 2.69, 1 Cu at 3.03", "distance_beyond_the_edge's_row_A": -0.82, "height_over_the_edge's_row_A": 1.96, "most_displaced_atom_of_the_slab": "Cu, by 0.66 Å", "adatom's_Bader_charge_e": 0.09, "adatom's_Hirshfeld_moment_muB": 0.0, "change_in_the_work_function_eV": -0.08, "adatom's_rough_share_of_the_motion_along_the_path": 0.24, "atoms_around_the_adatom_A": "Bi 0.00 0.00 0.00; Cu -0.22 1.80 -1.76; Cu 1.11 -1.05 -2.11; Cu -1.43 -0.98 -2.05; Cu 2.22 1.12 -1.74; Cu -2.64 1.16 -1.76; Cu -0.18 0.20 -3.91; Cu -0.18 -3.12 -2.46"}, "site at the step's foot": {"energy_over_the_terrace_site_eV": -0.689, "nearest_neighbours_A": "2 Cu at 2.70, 2 Cu at 2.72, 1 Cu at 2.82", "distance_beyond_the_edge's_row_A": 2.41, "height_over_the_edge's_row_A": 0.36, "most_displaced_atom_of_the_slab": "Cu, by 0.07 Å", "adatom's_Bader_charge_e": 0.11, "adatom's_Hirshfeld_moment_muB": 0.0, "change_in_the_work_function_eV": -0.07, "atoms_around_the_adatom_A": "Bi 0.00 0.00 0.00; Cu -1.29 1.02 -2.14; Cu 1.29 1.02 -2.15; Cu -1.27 -2.28 -0.73; Cu 1.27 -2.28 -0.73; Cu 0.00 -1.14 -2.58; Cu 0.00 3.14 -1.78; Cu 2.52 -1.11 -2.51; Cu -2.52 -1.11 -2.51"}, "saddle along the step's foot": {"energy_over_the_terrace_site_eV": -0.372, "nearest_neighbours_A": "2 Cu at 2.54, 2 Cu at 3.01", "distance_beyond_the_edge's_row_A": 2.39, "height_over_the_edge's_row_A": 0.37, "most_displaced_atom_of_the_slab": "Cu, by 0.16 Å", "adatom's_Bader_charge_e": 0.15, "adatom's_Hirshfeld_moment_muB": 0.0, "change_in_the_work_function_eV": -0.09, "adatom's_rough_share_of_the_motion_along_the_path": 0.93, "atoms_around_the_adatom_A": "Bi 0.00 0.00 0.00; Cu 0.00 1.12 -2.28; Cu 0.00 -2.44 -0.73; Cu -1.25 -1.09 -2.50; Cu 1.25 -1.09 -2.50; Cu -2.51 1.02 -2.13; Cu -2.49 -2.27 -0.74; Cu 2.51 1.02 -2.13; Cu 2.49 -2.27 -0.74; Cu -1.27 3.17 -1.81; Cu 1.28 3.17 -1.81"}}, "clean_surface": {"work_function_eV": {"r²SCAN+rVV10": 4.74, "PBEsol": 4.77, "RPBE": 4.43}}, "free_atom": {"moment_muB": {"r²SCAN+rVV10": 3.0, "PBEsol": 3.0, "RPBE": 3.0}}, "run_times": ["r²SCAN+rVV10 relaxation of a bulk metal in the DFT code (1 atoms): 8 s on 8 vCPUs (AMD EPYC).", "r²SCAN+rVV10 relaxation of a clean slab (96 atoms): 491 s on 16 vCPUs (AMD EPYC).", "search for sites and paths on the learned potential PET-MAD-S v1.6.0 (97 atoms): 308 s on 8 vCPUs (Intel Xeon).", "r²SCAN+rVV10 single points that steer the search in the DFT code, 4 runs (97 atoms): 127 to 742 s each on 16 vCPUs (Intel Xeon).", "search for sites and paths on the learned potential PET-MAD-S v1.6.0, corrected to the DFT points so far, 3 runs (97 atoms): 579 to 615 s each on 8 vCPUs (AMD EPYC).", "r²SCAN+rVV10 points that settle a minimum, and its search for lower states, in the DFT code, 5 runs (97 atoms): 891 to 1,611 s each on 16 vCPUs (AMD EPYC, Intel Xeon).", "r²SCAN+rVV10 points that settle a saddle, and its search for lower states, in the DFT code, 4 runs (97 atoms): 1,151 to 1,989 s each on 16 vCPUs (Intel Xeon).", "r²SCAN+rVV10 single point of a clean slab, with the search for lower states, in the DFT code (96 atoms): 538 s on 16 vCPUs (AMD EPYC).", "r²SCAN+rVV10 states of a free atom in the DFT code (1 atoms): 44 s on 8 vCPUs (AMD EPYC).", "r²SCAN+rVV10 single points for the adatom's vibrations in the DFT code, 6 runs (97 atoms): 490 to 601 s each on 16 vCPUs (AMD EPYC 9755).", "PBEsol relaxation of a bulk metal in the DFT code (1 atoms): 7 s on 8 vCPUs (AMD EPYC).", "PBEsol relaxation of a clean slab, 2 runs (96 atoms): 31 to 380 s each on 16 vCPUs (AMD EPYC).", "PBEsol single point of a clean slab, with the search for lower states, in the DFT code (96 atoms): 314 s on 16 vCPUs (AMD EPYC).", "PBEsol states of a free atom in the DFT code (1 atoms): 13 s on 8 vCPUs (AMD EPYC).", "PBEsol points that settle a minimum, and its search for lower states, in the DFT code, 3 runs (97 atoms): 394 to 471 s each on 16 vCPUs (AMD EPYC, Intel Xeon).", "PBEsol points that settle a saddle, and its search for lower states, in the DFT code, 4 runs (97 atoms): 507 to 1,053 s each on 16 vCPUs (AMD EPYC, Intel Xeon).", "RPBE relaxation of a bulk metal in the DFT code (1 atoms): 6 s on 8 vCPUs (AMD EPYC).", "RPBE relaxation of a clean slab, 2 runs (96 atoms): 41 to 372 s each on 16 vCPUs (AMD EPYC).", "RPBE single point of a clean slab, with the search for lower states, in the DFT code (96 atoms): 398 s on 16 vCPUs (AMD EPYC).", "RPBE states of a free atom in the DFT code (1 atoms): 14 s on 8 vCPUs (AMD EPYC).", "RPBE points that settle a minimum, and its search for lower states, in the DFT code, 3 runs (97 atoms): 406 to 625 s each on 16 vCPUs (AMD EPYC, Intel Xeon).", "RPBE points that settle a saddle, and its search for lower states, in the DFT code, 4 runs (97 atoms): 353 to 708 s each on 16 vCPUs (AMD EPYC)."]}